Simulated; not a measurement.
{"formula": "SrMnSn2Br8", "space_group": "P2/m", "property": "relaxed structure and formation energy", "method": {"name": "r²SCAN+U+rVV10 (U = 1.7 eV on Mn)", "program": "dft", "known_error": "On oxides and halides with a U in our tests, it missed measured formation enthalpies by 0.03 eV per atom and volumes by 2% on average. Its competing phases and elements may have used any of our builds. Put on one zero, their energies agreed within 0.13 meV per atom in nine of ten, but about one magnetic run in fifty ended in another state."}, "notes": ["A learned potential took the relaxation's first steps, and DFT finished it. No distortion of lower symmetry was looked for, except any that an order of spins or orbitals brings, so the crystal may be unstable against one.", "The values with spin–orbit coupling rest on a further run, with no atom moved and the spins started along c. All the others leave it out.", "The hull is built from a list of measured and predicted phases of these elements, in the same method. Most of those were relaxed by a learned potential and then loosely by DFT, which in a few left the potential's cell as it was.", "The energies of the metals with a U, and of O₂, F₂ and Cl₂, each have a shift that is fitted to measured formation enthalpies.", "A label such as Br1 counts that element's sites, in the structure's order.", "Our list of phases has no other structure of this formula, so none was compared.", "Its gap is called direct or indirect in the zone of the magnetic cell, which is twice as large as the crystal's primitive cell and folds its bands.", "In our tests on five chlorides and bromides, the gap in r²SCAN with a U was up to 1.5 eV too narrow.", "r²SCAN+U+rVV10 can choose the wrong magnetic order, or give one to a crystal that really has none."], "values": {"formation_energy_eV_per_atom": -1.272, "energy_above_hull_meV_per_atom": 65, "band_gap_eV": 2.75, "gap_is_direct": true, "least_direct_gap_eV": 2.75, "density_g_per_cm3": 4.29, "volume_Å3_per_atom": 32.87, "magnetic_order": "antiferromagnetic", "kind_of_order_is_decided_in_this_method": true, "net_moment_μB_per_formula_unit": 0.0, "formation_energy_with_spin_orbit_eV_per_atom": -1.264, "band_gap_with_spin_orbit_eV": 2.65, "dimensions_of_bonding": 3, "is_polar": false, "nearest_neighbours_Å": {"Mn–Br": 2.69, "Sn–Br": 2.96, "Sr–Br": 3.01}, "neighbours": {"Sr": "6 Br (2 at 3.01 and 4 at 3.03 Å) [SrBr₆ octahedron, angles 76 to 104°]", "Mn": "6 Br (4 at 2.69 and 2 at 2.74 Å) [MnBr₆ octahedron]", "Sn": "6 Br (2 at 2.96 and 4 at 2.98 Å) [SnBr₆ octahedron, angles 80 to 94°]", "Br1": "2 Sn at 2.96 Å and 1 Sr at 3.01 Å", "Br2": "1 Mn at 2.74 Å and 2 Sn at 2.98 Å", "Br3": "1 Mn at 2.69 Å, 1 Sn at 2.98 Å and 1 Sr at 3.03 Å"}, "lowest_mixture_of_other_formulas": [{"formula": "SnBr2", "space_group": "Pnma", "share_of_atoms": 0.5, "formation_energy_eV_per_atom": -0.832, "structure_is_from": "the Materials Project"}, {"formula": "Sr2MnBr6", "space_group": "P2_1/c", "share_of_atoms": 0.375, "formation_energy_eV_per_atom": -2.037, "structure_is_from": "Alexandria"}, {"formula": "MnBr2", "space_group": "P-3m1", "share_of_atoms": 0.125, "formation_energy_eV_per_atom": -1.259, "structure_is_from": "the Materials Project"}], "energy_above_that_mixture_meV_per_atom": 65}, "structure": {"cell": {"a": 6.574, "b": 8.635, "c": 6.948, "beta": 90.51}, "sites": [["Sr", "1a", 0, 0, 0], ["Mn", "1b", 0, 0.5, 0], ["Sn", "2l", 0.5, 0.2633, 0.5], ["Br", "2m", 0.2541, 0, 0.6411], ["Br", "2n", 0.2273, 0.5, 0.6721], ["Br", "4o", 0.242, 0.2762, 0.1455]], "relaxed_in": "r²SCAN+U+rVV10 (U = 1.7 eV on Mn)", "before_relaxation": {"source": "a calculated one from the Alexandria database", "space_group": "P2/m", "cell": {"a": 6.714, "b": 8.789, "c": 7.049, "beta": 90.72}, "sites": [["Sr", "1a", 0, 0, 0], ["Mn", "1b", 0, 0.5, 0], ["Sn", "2l", 0.5, 0.2644, 0.5], ["Br", "2m", 0.2672, 0, 0.6525], ["Br", "2n", 0.2421, 0.5, 0.6827], ["Br", "4o", 0.2262, 0.279, 0.1549]]}}, "notes_on_the_results": {"notes": ["Through its 6 Br, Sr shares edges with 2 Mn, and corners with 8 Sn. Through its 6 Br, Mn shares edges with 2 Sr, and corners with 8 Sn. Through its 6 Br, Sn shares edges with 2 Sn, and corners with 4 Sr and 4 Mn.", "The formation energy is relative to fcc Sr (ferromagnetic in r²SCAN+rVV10, unlike the real metal; the moments lower that metal by about 8 meV per Sr atom), Mn's fitted energy, grey Sn and solid Br₂.", "Occupations of the d shells' natural orbitals, out of 1 for each spin, with U = 1.7 eV on Mn: Mn, majority 1.00 × 3, 0.99 × 2 and minority 0.10, 0.09, 0.02 × 3."]}, "run_times": {"relaxation_and_ground_state": ["The learned potential PET-OMat, first guess at the structure, which DFT may not use (12 atoms): 12 s on 4 vCPUs (Intel Xeon).", "r²SCAN+U+rVV10 single point, 4 runs (12 atoms, spin-polarised): from 15 s (24 k-points, light settings) to 32 s (32 k-points, light settings) on 4 vCPUs (Intel Xeon), summing to 1.8 min.", "r²SCAN+U+rVV10 single point, 10 runs (spin-polarised): from 12 s (24 atoms, 12 k-points, light settings) to 26 s (12 atoms, 108 k-points) on 16 vCPUs (Intel Xeon), summing to 3.1 min.", "r²SCAN+U+rVV10 relaxation (12 atoms, 24 k-points, spin-polarised, 6 steps): 9 s on 16 vCPUs (AMD EPYC).", "r²SCAN+U+rVV10 single point with band energies, 3 runs (24 atoms, spin-polarised): from 18 s (8 k-points, bands at 9 k-points) to 1.8 min (54 k-points, bands at 54 k-points) on 16 vCPUs (Intel Xeon), summing to 2.5 min.", "r²SCAN+U+rVV10+SOC single point with band energies (24 atoms, 8 k-points, bands at 9 k-points): 32 s on 16 vCPUs (AMD EPYC).", "Together these used 1.8 vCPU-hours."]}}